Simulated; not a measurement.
{"formula": "LaPtSbO6", "space_group": "P312", "property": "band gap under pressure", "method": {"name": "r²SCAN, from cells of slightly less and more volume with the shape and atoms relaxed, at 0 K", "program": "dft", "known_error": "In our tests of r²SCAN on nine mostly stiff crystals without moments, the gap's dE/d ln V was on average 1.0 eV from the measured one and its dE/dP 7 meV per GPa, though a soft crystal's error per GPa can be many times that."}, "notes": ["The slopes leave out spin–orbit coupling, which can change them.", "The remaining notes are on the crystal's structure and ground state.", "In our tests on compounds of Rh, Ir, Pd, Pt or Au with oxygen or a halogen, the gap in r²SCAN was typically 30 to 50% narrower than HSE06's, which may itself be too wide."], "values": {"gap_slope_with_pressure_meV_per_GPa": 16.9, "gap_slope_with_log_volume_eV": -2.45, "least_direct_gap_slope_with_log_volume_eV": -2.39, "hydrostatic_bulk_modulus_GPa": 145}, "structure": {"cell": {"a": 5.274, "c": 5.214}, "sites": [["La", "1a", 0, 0, 0], ["Pt", "1d", "1/3", "2/3", 0.5], ["Sb", "1f", "2/3", "1/3", 0.5], ["O", "6l", 0.3657, 0.0026, 0.2899]], "relaxed_in": "r²SCAN", "starting_structure": "a calculated one, made by putting other elements into a structure from the Materials Project or the Crystallography Open Database and relaxing it with the learned potential PET-OMat"}, "ground_state": {"method": "r²SCAN", "program": "dft", "energy_above_hull_meV_per_atom": 0, "band_gap_eV": 2.82, "band_gap_with_spin_orbit_eV": 2.73, "magnetic_order": "none"}, "notes_on_the_results": {"notes": ["With 2% less and more volume (steps of 0.02 in ln V), and the shape and atoms relaxed, the pressure changes by +3.04 and −2.78 GPa, which is a bulk modulus of 145 GPa. Each 1% of volume changes a by 0.21% and c by 0.58%.", "The r²SCAN gap changes by +49 meV when squeezed and by −49 meV when stretched, so dE/d ln V is −2.45 eV and dE/dP is 16.9 meV per GPa.", "The least direct gap changes by +48 meV when squeezed and by −48 meV when stretched, so its dE/d ln V is −2.39 eV and its dE/dP is 16.4 meV per GPa."]}, "run_times": {"this_property": ["r²SCAN relaxation in a fixed cell, 5 runs (9 atoms, 7×7×7 k-mesh): from 6 s (1 step) to 11 s (4 steps) on 16 vCPUs (AMD EPYC), summing to 41 s.", "r²SCAN single point with band energies, 3 runs (9 atoms, 81 k-points, bands at 42 k-points): 7 to 8 s each on 4 vCPUs (AMD EPYC), summing to 23 s.", "Together these used 12 vCPU-minutes."]}}